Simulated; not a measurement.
{"formula": "GaVO4", "space_group": "C2/m", "property": "surface energy and band edges", "of": {"face": "(1 0 0)", "termination": "O, with V at 1.70 Å beneath it as cut"}, "method": {"name": "r²SCAN on a slab, with HSE06 for the band edges that are marked so", "program": "dft", "known_error": "In our tests on ten faces, ionisation energies were on average 0.4 eV off in HSE06 and 0.8 in r²SCAN, and up to 1.1 and 1.7 too low (MgO), and seven faces' affinities 0.3 and 0.4 eV off on average, and up to 0.9 and 1.2; the surface energy is untested."}, "notes": ["The band edges are the crystal's own, and leave out the face's states in the gap.", "The cut isn't flat, but goes round some atoms.", "The cut breaks 8.4 Ga–O (1.91 Å) and 8.4 V–O (2.41 Å) bonds per nm², for the two new faces together.", "The slab is bare and stoichiometric. A learned potential (PET-OMat) chose its cut and starting positions, from which r²SCAN relaxed it, with its middle held. A reconstruction may have been missed.", "The remaining notes are on the crystal's structure and ground state.", "In our tests on thirteen oxides of pentavalent V, the gap in r²SCAN was from 13% narrower than the measured one to 30% wider, and more often wider."], "caution": "Some of these results are doubtful; see the notes after them.", "values": {"surface_energy_J_per_m2": 0.77, "ionisation_energy_eV": 9.32, "electron_affinity_eV": 6.76, "ionisation_energy_hse06_eV": 10.06, "electron_affinity_hse06_eV": 6.35, "gap_at_face_eV": 2.2, "filled_surface_states_above_valence_top_eV": 0.37, "tensile_surface_stress_averaged_over_directions_N_per_m": -0.3, "outer_atoms_move_out_from_slab_middle_A": {"O": -0.27}}, "structure": {"cell": {"a": 12.028, "b": 3.615, "c": 6.548, "beta": 107.58}, "sites": [["Ga", "4i", 0.1991, 0, 0.3076], ["V", "4i", 0.0996, 0, 0.7348], ["O", "4i", 0.0488, 0, 0.3491], ["O", "4i", 0.1366, 0, 0.9978], ["O", "4i", 0.2557, 0, 0.6515], ["O", "4i", 0.3712, 0, 0.3046]], "relaxed_in": "r²SCAN", "starting_structure": "a calculated one from the Alexandria database", "slab": {"atoms": 36, "thickness_A": 17.2, "surface_cell": {"a": 3.62, "b": 6.55, "gamma": 90.0}}}, "ground_state": {"method": "r²SCAN", "program": "dft", "energy_above_hull_meV_per_atom": 24, "magnetic_order": "none"}, "notes_on_the_results": {"notes": ["The surface stress isn't converged with thickness: a thinner slab gives 0.0 N/m.", "The remaining notes are on the crystal's structure and ground state.", "The crystal lies 24 meV per atom above another structure of this formula, one built by analogy with a form of InVO₄, in space group Cmcm."]}, "run_times": {"this_property": ["The learned potential PET-OMat, first guess at the structure, which DFT may not use (12 atoms): 9 s on 4 vCPUs (AMD EPYC).", "The learned potential PET-OMat, screening and relaxations of candidate slabs, 3 runs (at most 128 atoms): from 53 s (1 face) to 6.6 min (14 faces) on 16 vCPUs (AMD EPYC), summing to 9.5 min.", "r²SCAN relaxation in a fixed cell, 6 runs (15 k-points, cell with vacuum): from 11 s (24 atoms, 5 steps) to 19 s (36 atoms, 6 steps) on 16 vCPUs (AMD EPYC), summing to 90 s.", "r²SCAN single point, 8 runs: from 10 s (12 atoms, 90 k-points) to 28 s (36 atoms, 8 k-points, cell with vacuum) on 4 vCPUs, summing to 2.4 min.", "r²SCAN single point, 4 runs (cell with vacuum): from 12 s (36 atoms, 36 k-points) to 19 s (48 atoms, 18 k-points) on 16 vCPUs (AMD EPYC), summing to 61 s.", "r²SCAN single point with band energies, 3 runs (cell with vacuum): from 21 s (36 atoms, 36 k-points, bands at 32 k-points) to 32 s (48 atoms, 18 k-points, bands at 32 k-points) on 16 vCPUs (AMD EPYC), summing to 74 s.", "r²SCAN single point with band energies, 2 runs (12 atoms, bands at 1 k-point): 9 s (72 k-points) and 10 s (80 k-points) on 4 vCPUs (AMD EPYC).", "HSE06 single point with band energies (12 atoms, 80 k-points, bands at 7 k-points): 17 s on 16 vCPUs (AMD EPYC).", "HSE06 single point, 3 runs (8 k-points, cell with vacuum): from 21 s (24 atoms) to 38 s (36 atoms) on 16 vCPUs (AMD EPYC), summing to 83 s.", "Together these used 4.2 vCPU-hours.", "These runs were for 3 cuts of its faces together."]}}